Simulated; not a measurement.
{"formula": "Sm2Co15Ga2", "space_group": "R-3m", "property": "magnetic ground state among collinear orders", "method": {"name": "r²SCAN", "program": "our DFT code", "known_error": "On metals of V to Ni other than oxides and halides in our tests, it told rightly whether a magnet has a net moment or is an antiferromagnet in 82 of 96, made strong magnets' net moments 14% too large on average, and gave moments to 13 of 22 that have no magnetic order. Its competing phases and elements may have used any of our builds. Put on one zero, their energies agreed within 0.13 meV per atom in nine of ten, but about one magnetic run in fifty ended in another state."}, "notes": ["The moments are spins alone, and a site's is that within a sphere whose radius is about 0.4 of its atom's shortest bond.", "A label such as Co1 counts that element's sites, in the structure's order.", "Moments that are too large can reverse the polarisation's sign, as they do in iron.", "Sm is calculated as trivalent, with its 4f electrons held in the core, so their moment and levels are left out. Its PAW file is pslibrary's, regenerated with an added f projector that was set by agreement with VASP.", "r²SCAN puts the magnetic metals Cr, Fe and Co too low in energy beside many of their compounds, so one that has been made can seem unstable, most of all where that element is among its competing phases.", "In our tests r²SCAN made most magnetic metals' net moments too large, a few by over half. A weak moment can be several times too large, and even a large one may not be real."], "caution": "Some of these results are doubtful; see the notes after them.", "structure": {"cell": {"a": 8.376, "c": 12.246}, "sites": [["Sm", "6c", 0, 0, 0.3516], ["Co", "9d", 0.5, 0, 0.5], ["Co", "18f", 0.2847, 0, 0], ["Co", "18h", 0.1655, 0.8345, 0.4834], ["Ga", "6c", 0, 0, 0.1051]], "relaxed_in": "r²SCAN", "starting_structure": "a calculated one from the Materials Project"}, "values": {"magnetic_order_without_4f_moments": "ferromagnetic", "kind_of_order_is_decided_in_this_method": true, "net_moment_without_4f_moments_μB_per_formula_unit": 23.81, "magnetisation_without_4f_moments_T": 1.12, "site_moments_without_4f_moments_μB": {"Sm": -0.22, "Co1": 1.79, "Co2": 1.84, "Co3": 1.77, "Ga": -0.04}, "spin_polarisation_at_fermi_level_percent_without_4f_moments": -51, "list_of_orders": [{"order": "parallel spins", "energy_meV_per_magnetic_atom": 0}, {"order": "spins opposed in none of the Co2–Co2 pairs at 2.38 Å, half of the Co1–Co2 pairs at 2.39 Å, none of the Co1–Co3 pairs at 2.43 Å and half of the Co2–Co3 pairs at 4.08 Å", "energy_meV_per_magnetic_atom": 142}, {"order": "spins opposed in none of the Co2–Co2 pairs at 2.38 Å, none of the Co1–Co2 pairs at 2.39 Å, all of the Co1–Co3 pairs at 2.43 Å and all of the Co2–Co3 pairs at 4.08 Å", "energy_meV_per_magnetic_atom": 177}, {"order": "spins opposed in all of the Co2–Co2 pairs at 2.38 Å, half of the Co1–Co2 pairs at 2.39 Å, none of the Co1–Co3 pairs at 2.43 Å and half of the Co2–Co3 pairs at 4.08 Å", "energy_meV_per_magnetic_atom": 196}]}, "ground_state": {"method": "r²SCAN", "program": "our DFT code", "energy_above_hull_meV_per_atom": 83}, "notes_on_the_results": {"notes": ["By their coarse meshes of k-points, the list's energies can be several meV off.", "The polarisation is averaged over about 0.1 eV, and is negative since it favours the minority spin.", "This is the lowest state found from 12 collinear starts. The list's distances and energies, per Co, are from rougher runs with fewer k-points, on the structure relaxed from parallel spins. With the two compared states relaxed and with the full k-points, the best other state lies 127 meV per Co higher. The list leaves out further states, from +208 up."]}}